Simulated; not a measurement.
{"formula": "BaSnO3", "space_group": "Pm-3m", "property": "sound speeds, the Debye temperature, and rough estimates of the thermal conductivity", "method": {"name": "Christoffel's equation for sound, starting from the crystal as relaxed in r²SCAN+D3", "program": "dft", "run_in": "r²SCAN+D3", "by_quantity": ["Debye temperature, longitudinal speed of sound, transverse speed of sound: r²SCAN+D3, from the elastic constants"], "in_general": "The elastic constants, from strained cells in the ground state's own method, give the speeds and the Debye temperature. Cahill's model gives the conductivity of a glass, and Slack's formula a rough one for the crystal, with no scattering calculated and the anharmonicity guessed from Poisson's ratio. In our test on 51 measured crystals, with r²SCAN's elastic constants, Slack's was typically off by a factor of 2.6, either way. The ground state's own program gives the stresses. Our own scripts fit the elastic constants to them, and apply the published formulas."}, "structure": {"cell": {"a": 4.119}, "sites": [["Ba", "1a", 0, 0, 0], ["Sn", "1b", 0.5, 0.5, 0.5], ["O", "3c", 0, 0.5, 0.5]], "relaxed_in": "r²SCAN+D3", "starting_structure": "a measured one from the Crystallography Open Database"}, "values": {"longitudinal_sound_speed_of_a_polycrystal_in_km/s": 6.47, "shear_sound_speed_of_a_polycrystal_in_km/s": 3.82, "Debye_mean_of_the_sound_speeds_in_km/s": 4.23, "highest_sound_speed_in_any_direction_in_km/s": 6.48, "lowest_sound_speed_in_any_direction_in_km/s": 3.8, "acoustic_impedance_of_a_polycrystal_in_MRayl": 46.8, "Debye_temperature_from_the_elastic_constants_in_K": 523, "least_lattice_thermal_conductivity_at_300_K_by_Cahill's_model_in_W/(m_K)": 1.14, "lattice_thermal_conductivity_at_300_K_by_Slack's_formula_in_W/(m_K)": 38.0}, "notes_on_the_results": {"notes": ["Sound, from the elastic constants by the DFT code's r²SCAN+D3: in a polycrystal 6.47 km/s lengthwise and 3.82 in shear, from a bulk modulus of 162 GPa, a shear modulus of 105 GPa and a density of 7.22 g/cm³. Its acoustic impedance is 46.8 MRayl.", "The three waves' speeds in km/s are 6.46, 3.83 and 3.83 along a. Over all directions they range from 3.80 to 6.48.", "Debye temperature: 523 K, from a mean speed of 4.23 km/s, which is over the single crystal's directions and weights the slowest waves most.", "Cahill's model gives 1.14 W/(m K) at 300 K for the conductivity that its lattice would have as a glass, which is roughly the least that it could have.", "Slack's formula gives 38 W/(m K) at 300 K, for 5 atoms in the primitive cell and a Grüneisen parameter of 1.42, which is only guessed from Poisson's ratio, 0.23. No scattering of phonons was calculated."]}, "run_times": {"this_calculation": ["r²SCAN+D3 relaxation in a fixed cell for the elastic constants, 2 runs (5 atoms, 256 k-points, 1 step): 7 to 14 s each on 4 vCPUs (Intel Xeon)."]}}